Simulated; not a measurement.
{"formula": "RbScVCl6", "space_group": "P-31c", "property": "electric field gradients and quadrupole couplings", "method": {"name": "r²SCAN+U+rVV10 (U = 1 eV on V)", "program": "dft", "known_error": "In our tests on 74 crystals, none a known magnet or with a U, 83 quadrupole couplings lay typically 10% from the measured ones, but small ones can be far off, and in four salts with nearly degenerate d orbitals Fe's Mössbauer splittings were mostly 1.6 to 3 times too large."}, "notes": ["The gradients are for atoms at rest. Vzz is the tensor's principal value of largest size. A coupling is the size of eQVzz/h, for the isotope's tabulated quadrupole moment Q (Stone, IAEA, INDC(NDS)-0833, 2021).", "The gradients are those of the magnetic state, whose order, uneven filling of the orbitals or slight distortion can give a site a gradient or an asymmetry that the structure's symmetry forbids. Where it makes a site's atoms differ, the largest is given. An NQR line leaves out the hyperfine field of that order, which would split it.", "The remaining notes are on the crystal's structure and ground state.", "In our tests on five chlorides and bromides, the gap in r²SCAN with a U was up to 1.5 eV too narrow.", "r²SCAN+U+rVV10 can choose the wrong magnetic order, or give one to a crystal that really has none."], "caution": "The crystal's structure or ground state is in some doubt; see the notes after the results.", "values": {"sites": {"Rb": {"Vzz_1e21_V_per_m2": -3.56, "asymmetry": 0.0, "isotope": "87Rb", "quadrupole_coupling_size_MHz": 11.5, "highest_NQR_line_MHz": 5.74}, "Sc": {"Vzz_1e21_V_per_m2": 0.032, "asymmetry": 0.0, "isotope": "45Sc", "quadrupole_coupling_size_MHz": 0.172, "highest_NQR_line_MHz": 0.037}, "V": {"Vzz_1e21_V_per_m2": 0.016, "asymmetry": 0.0, "isotope": "51V", "quadrupole_coupling_size_MHz": 0.02, "highest_NQR_line_MHz": 0.004}, "Cl": {"Vzz_1e21_V_per_m2": -5.91, "asymmetry": 0.29, "Vzz_axis": "at 88° to its shortest bond (to V)", "isotope": "35Cl", "quadrupole_coupling_size_MHz": 11.7, "highest_NQR_line_MHz": 5.92}}}, "structure": {"cell": {"a": 6.41, "c": 14.643}, "sites": [["Rb", "2b", 0, 0, 0], ["Sc", "2c", "1/3", "2/3", 0.25], ["V", "2d", "2/3", "1/3", 0.25], ["Cl", "12i", -0.0002, 0.364, 0.6527]], "relaxed_in": "r²SCAN+U+rVV10 (U = 1 eV on V)", "starting_structure": "a calculated one from the Alexandria database"}, "ground_state": {"method": "r²SCAN+U+rVV10", "program": "dft", "energy_above_hull_meV_per_atom": 23, "magnetic_order": "ferromagnetic", "kind_of_order_is_decided_in_this_method": false}, "notes_on_the_results": {"notes": ["By Löwdin's projections, Cl's p orbital along the axis of Vzz holds 1.92 electrons, and the two across it 1.82 each on average. These counts move charge from anions to cations, so they compare only between sites with like neighbours, and to about 0.03 electron. In our tests an imbalance of under 0.2 electron followed the gradient poorly.", "The remaining notes are on the crystal's structure and ground state.", "The magnetic order is undecided, since the lowest states are too close to rank with confidence."]}, "run_times": {"this_property": ["r²SCAN+U+rVV10 single point with electric field gradients (18 atoms, 108 k-points, spin-polarised): 21 s on 16 vCPUs (AMD EPYC).", "r²SCAN+U+rVV10 single point (18 atoms, 108 k-points, spin-polarised): 51 s on 16 vCPUs (Intel Xeon).", "Together these used 19 vCPU-minutes."]}}